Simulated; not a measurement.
{"formula": "Ga2Sn2S5", "space_group": "Pna2_1", "property": "the gap and the moments in a hybrid functional", "method": {"name": "a hybrid functional, starting from the crystal as relaxed in r²SCAN", "program": "dft", "settings": {"hybrid": "PBE0"}, "run_in": "PBE0", "as_run": ["The DFT code calculated the crystal as relaxed in r²SCAN, with no atom moved, in PBE0, which has 25% exact exchange at every range, with the rest of exchange and correlation from PBE."], "in_general": "Bands and any moments are made self-consistent in the hybrid from the ground state's magnetic order, with atoms held and without spin–orbit coupling. The less a crystal screens, the more exact exchange it needs. In our tests against 125 nonmagnetic solids' measured gaps, HSE06 was mostly nearer where PBE0 gave under 5 eV, which averaged 0.5 too wide. PBE0 was nearer above. Beyond 6.5 eV both fell short. The DFT code gives the levels and the moments, and our own scripts find the band edges among them."}, "notes": ["The DFT code calculated the crystal as relaxed in r²SCAN, with no atom moved, in PBE0, which has 25% exact exchange at every range, with the rest of exchange and correlation from PBE."], "values": {"band_gap_by_PBE0_in_eV": 2.97}, "structure": {"cell": {"a": 12.554, "b": 6.328, "c": 10.973}, "sites": [["Ga", "4a", 0.1815, 0.1546, 0], ["Ga", "4a", 0.2307, 0.6471, 0.1663], ["Sn", "4a", 0.0215, 0.4469, 0.5256], ["Sn", "4a", 0.0377, 0.0496, 0.297], ["S", "4a", 0.0059, 0.1438, 0.0588], ["S", "4a", 0.0597, 0.6469, 0.2416], ["S", "4a", 0.1736, 0.9802, 0.8157], ["S", "4a", 0.2131, 0.4904, 0.6424], ["S", "4a", 0.228, 0.4956, 0.9799]], "relaxed_in": "r²SCAN", "starting_structure": "a measured one from the Crystallography Open Database"}, "notes_on_the_results": {"notes": ["Band gap (PBE0): 2.97 eV, indirect, from a point near k = (0, 0.16, 0) to a point near k = (0.36, 0.32, 0.02). At their nearest, the two edges' k-points lie 0.24 Å⁻¹ apart. The least direct gap is 3.02 eV, at a point near k = (0, 0.27, 0). r²SCAN's own gap is 1.98 eV, and its least direct gap is 2.06 eV. Here k is in the reciprocal axes of the conventional cell."]}, "run_times": {"this_calculation": ["PBE0 single point with band energies (36 atoms, 8 k-points, bands at 7 k-points): 87 s on 32 vCPUs (AMD EPYC)."]}}